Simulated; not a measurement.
{"formula": "TiCuGa", "space_group": "P-6m2", "property": "altermagnetism and spin splitting", "method": {"name": "r²SCAN", "program": "dft", "known_error": "Its classing of a given order agreed with a second analysis for all 137 antiferromagnets in our tests, so it is as sure as the calculated order and structure."}, "caution": "The crystal's structure or ground state is in some doubt; see the notes after the results.", "values": {"is_altermagnet": false, "largest_spin_moment_within_a_sphere_μB": 0.4}, "structure": {"cell": {"a": 4.146, "c": 2.897}, "sites": [["Ti", "1a", 0, 0, 0], ["Cu", "1d", "1/3", "2/3", 0.5], ["Ga", "1f", "2/3", "1/3", 0.5]], "relaxed_in": "r²SCAN", "starting_structure": "a calculated one from the Alexandria database"}, "ground_state": {"method": "r²SCAN", "program": "dft", "energy_above_hull_meV_per_atom": 8, "magnetic_order": "antiferromagnetic"}, "notes_on_the_results": {"notes": ["In the calculated order, spins are parallel out to 2.90 Å, and opposed in 2/3 of the Ti–Ti pairs at 4.15 Å and in 2/3 at 5.06 Å. The real crystal's pattern can be another.", "It isn't an altermagnet, since a translation takes one spin's atoms to the other's, which makes the two spins' bands the same at every k-point. None of the orders that were searched is one.", "The remaining notes are on the crystal's structure and ground state.", "The crystal lies 8 meV per atom above another structure of this formula, one built by analogy with a form of HfCuGa, in space group P6_3/mmc.", "DFT often gives a metal weak moments that the real one lacks, so this one's may not be real."]}}